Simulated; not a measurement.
{"formula": "Fe3Al2Si3", "space_group": "P-1", "property": "quasiparticle band gap", "method": {"name": "G₀W₀ from r²SCAN with the DFT code's correction for the incomplete basis, without phonons or spin–orbit coupling", "program": "The DFT code, with the basis correction from", "known_error": "In our tests on 9 compounds of Fe, Co or Ni, G₀W₀ from r²SCAN with the basis correction and the self-energy's diagonal alone missed 9 measured band gaps by 0.3 eV on average (by 35% in the median) and by 0.4 at worst, and was too wide in 8 and too narrow in 1. Spin–orbit coupling was included in 7 of those tests."}, "notes": ["If the gap lies between d levels of Fe, it is among the least sure in GW, and can change by over 0.5 eV with the functional that GW starts from.", "Coordinates of k are in the reciprocal axes of the conventional cell."], "caution": "Some of these results are doubtful; see the notes after them.", "structure": {"cell": {"a": 4.561, "b": 6.27, "c": 7.392, "alpha": 101.84, "beta": 106.79, "gamma": 100.59}, "sites": [["Fe", "2i", 0.0392, 0.2913, 0.4143], ["Fe", "2i", 0.1345, 0.3181, 0.0569], ["Fe", "2i", 0.3645, 0.028, 0.2328], ["Al", "2i", 0.0505, 0.6443, 0.272], ["Al", "2i", 0.4135, 0.6749, 0.0511], ["Si", "2i", 0.1802, 0.9771, 0.8876], ["Si", "2i", 0.2752, 0.0411, 0.5322], ["Si", "2i", 0.4582, 0.587, 0.6521]], "relaxed_in": "r²SCAN", "starting_structure": "a measured one from the Crystallography Open Database"}, "values": {"band_gap_eV": 0.52, "gap_type": "indirect, but nearly direct", "valence_top_at": "zone-boundary point k = (0.5, −0.5, 0)", "conduction_bottom_at": "zone-boundary point k = (0, 0.5, 0)", "least_direct_gap_eV": 0.55, "least_direct_gap_at": "zone-boundary point k = (0, 0.5, 0)", "numerical_error_eV": 0.26, "quasiparticle_weight_at_valence_top": 0.72, "quasiparticle_weight_at_conduction_bottom": 0.67, "gap_between_the_same_states_in_r²SCAN_eV": 0.49, "gap_between_the_same_states_with_bare_exchange_eV": null}, "measured": ["Measured: band gap 0.18 eV (polycrystal, Arrhenius plot of resistivity)."], "ground_state": {"method": "r²SCAN", "program": "dft", "energy_above_hull_meV_per_atom": 0, "band_gap_eV": 0.41, "magnetic_order": "none"}, "notes_on_the_results": {"notes": ["Other k-points, in another valley or along a flat band, lie so near an edge in energy that whether the gap is direct is too close to tell. Taken at face value, the valence band is 0.03 eV lower at the zone-boundary point k = (0, 0.5, 0) than at the zone-boundary point k = (0.5, −0.5, 0), and the conduction band is 0.02 eV higher at the zone-boundary point k = (−0.5, 0.5, 0.5) than at the zone-boundary point k = (0, 0.5, 0).", "In r²SCAN the valence-band top is at a point near k = (−0.35, 0.35, 0.05), where G₀W₀'s band is too near its own top to tell which is higher.", "On 36 k-points, with the screening and the empty bands cut off at 100 eV, G₀W₀'s gap is an unconverged 1.06 eV between the final edge states. Extrapolating the mesh, from 16 and 36 points, changes that by +0.01 eV. The DFT code's own correction for the incomplete basis, taken from two further runs on that finer mesh, one without it and one with it and with the program's own choice of bands and screening cutoff, changes it by −0.56 eV. An edge lies between the mesh's points, where the correction is interpolated. The numerical error is about ±0.26 eV, mostly from the basis. The basis's share of that error isn't measured for this crystal, but is taken as 40% of the correction, and at least 0.25 eV.", "An edge lies at a k-point that only the coarser mesh has, so the gap with bare exchange isn't given.", "The compact d levels of Fe converge very slowly with the basis in GW, so where they form a band edge, the gap rests on the DFT code's correction for that basis, and may be off by a few tenths of an eV.", "As is usual, this G₀W₀ takes only the self-energy's diagonal, and linearises the quasiparticle equation. The weights Z are from the runs without the basis correction.", "The DFT code gives the quasiparticle levels and their correction for the basis, and our own scripts extrapolate them in k-points and interpolate them onto a denser mesh of k-points."]}, "run_times": {"this_property": ["G₀W₀@r²SCAN quasiparticle energies with their ground state (16 atoms, 16 k-points, 500 bands, 100 eV screening cutoff): 53 s on 4 vCPUs (AMD EPYC).", "G₀W₀@r²SCAN quasiparticle energies with their ground state (16 atoms, 36 k-points, 500 bands, 100 eV screening cutoff): 25 s on 16 vCPUs (AMD EPYC).", "r²SCAN single point with band energies (16 atoms, 140 k-points, bands at 22 k-points): 8 s on 16 vCPUs (AMD EPYC).", "G₀W₀@r²SCAN quasiparticle energies without the basis correction, with their ground state (16 atoms, 36 k-points, 500 bands, 100 eV screening cutoff): 57 s on 16 vCPUs (Intel Xeon).", "G₀W₀@r²SCAN quasiparticle energies with the basis correction, with their ground state (16 atoms, 36 k-points, 336 bands, 100 eV screening cutoff): 52 s on 16 vCPUs (Intel Xeon).", "Together these used 41 vCPU-minutes."]}}